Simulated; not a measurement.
{"formula": "Cd2ZrSnO6", "space_group": "R3", "property": "band gap", "method": {"name": "HSE06, without phonons or spin–orbit coupling, but for the values that name the coupling", "program": "dft", "known_error": "In our tests on 31 oxides and halides of Zn, Cd, Ga, In, Ge, Sn or Sb, HSE06's gap was nearly always narrower than the measured one, by 0.55 eV on average."}, "notes": ["The change that spin–orbit coupling makes to the gap is from HSE06 made self-consistent with it."], "structure": {"cell": {"a": 5.546, "c": 14.287}, "sites": [["Cd", "3a", 0, 0, 0], ["Cd", "3a", 0, 0, 0.4951], ["Zr", "3a", 0, 0, 0.2255], ["Sn", "3a", 0, 0, 0.7234], ["O", "9b", 0.0627, 0.3424, 0.7976], ["O", "9b", 0.0654, 0.7172, 0.2993]], "relaxed_in": "r²SCAN", "starting_structure": "a calculated one from the Alexandria database"}, "values": {"band_gap_eV": 3.7, "gap_type": "direct", "valence_top_at": "Γ", "conduction_bottom_at": "Γ", "least_direct_gap_eV": 3.7, "band_gap_with_spin_orbit_eV": 3.69, "least_direct_gap_with_spin_orbit_eV": 3.69}, "ground_state": {"method": "r²SCAN", "program": "dft", "energy_above_hull_meV_per_atom": 32, "band_gap_eV": 2.71, "band_gap_with_spin_orbit_eV": 2.7, "magnetic_order": "none"}, "run_times": {"this_property": ["HSE06 single point, 2 runs (10 atoms): 9 s (4×4×4 k-mesh) and 9 s (3×3×3 k-mesh) on 16 vCPUs (Intel Xeon).", "HSE06+SOC single point (10 atoms, 3×3×3 k-mesh): 59 s on 16 vCPUs (Intel Xeon).", "Together these used 21 vCPU-minutes."]}}